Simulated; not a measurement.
{"formula": "Y2Ti3O9", "space_group": "Pnma", "property": "relaxed structure and formation energy", "method": {"name": "r²SCAN", "program": "dft", "known_error": "On oxides and halides in our tests, it missed measured formation enthalpies by 0.07 eV per atom and volumes by 1% on average. Its competing phases and elements may have used any of our builds. Put on one zero, their energies agreed within 0.13 meV per atom in nine of ten, but about one magnetic run in fifty ended in another state."}, "notes": ["A learned potential took the relaxation's first steps, and DFT finished it. No distortion of lower symmetry was looked for, except any that an order of spins or orbitals brings, so the crystal may be unstable against one.", "The hull is built from a list of measured and predicted phases of these elements, in the same method. Most of those were relaxed by a learned potential and then loosely by DFT, which in a few left the potential's cell as it was.", "In our tests the cohesive energies of 22 transition metals missed by 0.4 eV per atom on average, and a compound carries its elements' errors in proportion.", "A label such as Y1 counts that element's sites, in the structure's order.", "The formation energy is relative to hcp Y (ferromagnetic in r²SCAN, unlike the real metal; the moments lower that metal by about 40 meV per Y atom), ω-Ti (lower in r²SCAN than its usual form) and O₂ molecules.", "Our list of phases has no other structure of this formula, so none was compared.", "The relaxed crystal is itself among the listed phases, one from the Materials Project.", "The gap in r²SCAN is typically 20 to 30% too narrow, by our tests."], "structure": {"cell": {"a": 16.378, "b": 7.613, "c": 5.265}, "sites": [["Y", "4c", 0.0167, 0.25, 0.4902], ["Y", "4c", 0.1864, 0.25, 0.0166], ["Ti", "4a", 0, 0, 0], ["Ti", "8d", 0.1662, 0.5074, 0.5046], ["O", "4c", 0.1546, 0.25, 0.6036], ["O", "4c", 0.33, 0.25, 0.9377], ["O", "4c", 0.492, 0.25, 0.587], ["O", "8d", 0.062, 0.5307, 0.6861], ["O", "8d", 0.0958, 0.0664, 0.2081], ["O", "8d", 0.242, 0.534, 0.7724]], "relaxed_in": "r²SCAN", "before_relaxation": {"source": "a calculated one from the Materials Project", "space_group": "Pnma", "cell": {"a": 16.553, "b": 7.68, "c": 5.306}, "sites": [["Y", "4c", 0.0183, 0.25, 0.4898], ["Y", "4c", 0.1851, 0.25, 0.0214], ["Ti", "4a", 0, 0, 0], ["Ti", "8d", 0.1667, 0.509, 0.5084], ["O", "4c", 0.1548, 0.25, 0.6068], ["O", "4c", 0.3277, 0.25, 0.9363], ["O", "4c", 0.4937, 0.25, 0.5885], ["O", "8d", 0.0624, 0.5337, 0.6871], ["O", "8d", 0.0956, 0.0647, 0.2097], ["O", "8d", 0.2423, 0.5365, 0.7736]]}}, "values": {"formation_energy_eV_per_atom": -3.532, "energy_above_hull_meV_per_atom": 52, "cohesive_energy_eV_per_atom": 6.95, "band_gap_eV": 2.75, "gap_is_direct": false, "least_direct_gap_eV": 2.79, "density_g_per_cm3": 4.71, "volume_Å3_per_atom": 11.72, "magnetic_order": "none", "dimensions_of_bonding": 3, "is_polar": false, "nearest_neighbours_Å": {"Ti–O": 1.88, "Y–O": 2.24}, "neighbours": {"Y1": "8 O at 2.26 to 2.49 Å [2 more O at 3.07 to 3.08 Å]", "Y2": "8 O at 2.24 to 2.68 Å [1 more O at 3.13 Å]", "Ti1 and Ti2": "6 O at 1.88 to 2.04 Å [TiO₆ octahedron, angles 83 to 101°]", "O1, O4 and O5": "2 Ti at 1.95 to 2.04 Å and 2 Y at 2.24 to 2.49 Å", "O2 and O3": "2 Ti at 1.88 to 1.96 Å (152 to 158° apart) and 1 Y at 2.26 to 2.39 Å", "O6": "2 Ti at 1.89 and 1.96 Å (162° apart) and 2 Y at 2.43 and 2.68 Å"}, "shortest_distances_of_other_pairs_Å": {"Y–Ti": 3.04, "Ti–Ti": 3.69, "Y–Y": 3.73}, "lowest_mixture_of_other_formulas": [{"formula": "Y2Ti2O7", "space_group": "P2_1", "share_of_atoms": 0.786, "formation_energy_eV_per_atom": -3.655, "structure_is_by_analogy": true}, {"formula": "TiO2", "space_group": "I4_1/amd", "share_of_atoms": 0.214, "formation_energy_eV_per_atom": -3.326, "structure_is_from": "the Materials Project"}], "energy_above_that_mixture_meV_per_atom": 52}, "notes_on_the_results": {"notes": ["Through its 8 O, Y1 shares faces with 2 Ti, edges with 3 Y and 4 Ti, and corners with 1 Y and 2 Ti. Through its 8 O, Y2 shares faces with 2 Ti, edges with 1 Y and 4 Ti, and corners with 5 Y and 2 Ti. Through its 6 O, Ti1 shares edges with 4 Y, and corners with 2 Y and 6 Ti (Ti–O–Ti 144 to 152°). Through its 6 O, Ti2 shares faces with 2 Y, edges with 2 Y, and corners with 1 Y and 6 Ti (Ti–O–Ti 144 to 162°).", "The Y₂Ti₂O₇ in the mixture lies 9 meV per atom below a measured form, which is in space group Fd-3m (COD 4030878).", "The TiO₂ in the mixture lies 14 meV per atom below its usual form, which is in space group P4_2/mnm (COD 9001681).", "No moments survive from a start with parallel spins.", "The band gap is indirect, from Γ to a point near k = (0, 0, 0.3). The least direct gap lies at Γ. Here k is in the reciprocal axes of the conventional cell."]}, "run_times": {"relaxation_and_ground_state": ["The learned potential PET-MAD, first guess at the structure, which DFT may not use (56 atoms): 12 s on 4 vCPUs (AMD EPYC).", "r²SCAN single point, 2 runs (56 atoms): 44 s (18 k-points, spin-polarised) and 60 s (64 k-points) on 4 vCPUs.", "r²SCAN relaxation (56 atoms, 18 k-points, 6 steps): 28 s on 16 vCPUs (AMD EPYC).", "r²SCAN single point with band energies (56 atoms, 18 k-points, bands at 37 k-points): 24 s on 16 vCPUs (AMD EPYC).", "r²SCAN single point with band energies (56 atoms, 18 k-points, bands at 16 k-points): 2.3 min on 4 vCPUs (AMD EPYC 7R43).", "Together these used 31 vCPU-minutes."]}}